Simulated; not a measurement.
{"formula": "NbS3", "space_group": "P2_1/c", "property": "refractive index and optical absorption", "method": {"name": "r²SCAN+rVV10 by independent particles, moved to HSE06's gap, without excitons, local fields, phonons or spin–orbit coupling", "program": "dft", "known_error": "In our tests on 54 crystals with direct gaps over 1.2 eV, it missed the refractive index measured below the gap by 3% on average, while Abbe numbers were about a quarter too high, and absorption near the edge was often only half the measured."}, "notes": ["Local fields would lower the index and the absorption most for light polarised perpendicular to its layers. In our tests on four layered semiconductors, that index less the one within the layers was 0.2 to 0.6 too high, so a large birefringence may be half the real one, and a small one many times too small or of the wrong sign.", "The onsets share the error of HSE06's gap. In our tests on 150 semiconductors to which it gave 1 to 4 eV, HSE06 missed the measured gap by 0.3 eV on average, and was up to about 1 eV too narrow in ionic ones.", "Coordinates of k are in the reciprocal axes of the conventional cell."], "caution": "Some of these results are doubtful; see the notes after them.", "values": {"refractive_index_at_long_wavelengths": 3.11, "electronic_permittivity": 9.67, "refractive_index_at_589_nm": 3.44, "refractive_index_at_589_nm_by_polarisation": {"along c": 2.99, "along b": 3.14, "along a": 4.09}, "birefringence_at_long_wavelengths": 0.487, "birefringence_at_589_nm": 1.092, "abbe_number": null, "onset_of_direct_absorption_at_1_per_μm_eV": 1.4, "onset_above_band_gap_eV": 0.31, "onset_of_direct_absorption_at_10_per_μm_eV": 2.44, "direct_absorption_at_589_nm_per_μm": 2.8, "efficiency_of_an_ideal_solar_cell_0.5_μm_thick_by_direct_absorption_percent": 23.4}, "structure": {"cell": {"a": 6.755, "b": 4.995, "c": 18.222, "beta": 90.07}, "sites": [["Nb", "4e", 0.0973, 0.1346, 0.1723], ["Nb", "4e", 0.3508, 0.6351, 0.3231], ["S", "4e", 0.1144, 0.6348, 0.2184], ["S", "4e", 0.1328, 0.0729, 0.9184], ["S", "4e", 0.1324, 0.6701, 0.9219], ["S", "4e", 0.3661, 0.135, 0.272], ["S", "4e", 0.3763, 0.1646, 0.5928], ["S", "4e", 0.3772, 0.5673, 0.5937]], "relaxed_in": "r²SCAN+rVV10", "starting_structure": "a calculated one from the Open Quantum Materials Database"}, "ground_state": {"method": "r²SCAN+rVV10", "program": "dft", "energy_above_hull_meV_per_atom": 21, "magnetic_order": "none"}, "notes_on_the_results": {"notes": ["Every transition is moved up by 0.63 eV, which makes the least direct gap 1.40 eV, as in HSE06. The band gap in HSE06 is 1.10 eV, and without phonons nothing is absorbed between the two.", "The transition across r²SCAN+rVV10's least direct gap, at a point near k = (0, 0.45, 0), is weak: its Kane energy 2|p|²/m is 0.11 eV, as a mean over polarisations. The first transition at that point whose mean Kane energy is 1 eV or more lies 2.20 eV higher.", "Some polarisation reaches 1 per μm at 1.40 eV, and at 1.54 eV all of them do, a spread of 0.14 eV. The first polarisation lies along b and the last at 30° from a, 90° apart.", "Up to 8 eV, the mean ε₂, smoothed, has peaks of 1.8 at 1.7 eV, 6.7 at 3.3 eV and 13 at 5.0 eV.", "Light of 589 nm lies above the direct gap, so the index there is the real part of a complex one, which we haven't tested and which can change fast with the wavelength. The mean index rises by 0.3760 from 656 to 486 nm, for an Abbe number of 6.5, which doesn't count, since the crystal absorbs at or near those wavelengths.", "Sunlight (AM1.5G) offers 44.3 mA/cm² above the band gap of 1.10 eV, of which a film 500 nm thick on a mirror, with no reflection at its front, absorbs 31.9 by direct transitions. With only the radiative loss of a perfect absorber with that gap, a film's efficiency would be 23.4%.", "The remaining notes are on the crystal's structure and ground state.", "The crystal lies 21 meV per atom above another structure of this formula, one from the Materials Project in space group P2_1/m.", "In r²SCAN+rVV10, a gap as narrow as this crystal's is often half the real one, or less."]}, "run_times": {"this_property": ["HSE06 single point with band energies (32 atoms, 24 k-points, bands at 6 k-points): 63 s on 32 vCPUs (AMD EPYC).", "r²SCAN+rVV10 single point with independent-particle optics, 2 runs (32 atoms, 60 k-points): 33 s (1 k-point for the optics, 84 empty bands) and 15 min (159 empty bands) on 16 vCPUs (AMD EPYC).", "Together these used 4.7 vCPU-hours."]}}